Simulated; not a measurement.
{"material": "amorphous Ti₇₅Si₁₃W₁₂ oxide", "family": "optical oxide films and glasses", "design": {"base": "Ti", "second": "W", "second_percent": 12, "third": "Si", "third_percent": 13, "fourth": null, "fourth_percent": 0}, "nominal_atomic_percent": {"O": 67.95, "Si": 4.17, "Ti": 24.04, "W": 3.85}, "method": "One cell of this glass, which learned potentials quenched from the melt and DFT then relaxed. One cell's values scatter about the glass's. Springs kept the hot anions from pairing. So fast a quench leaves more disorder than a real glass has, and the composition may really crystallise or unmix. VASP then calculated the cells in r²SCAN+rVV10 at one k-point, without spin. A cell counts as relaxed if no force is over 0.15 eV/Å. A learned potential proposes how the ions follow a strain or a field, and directions in which it slides are pinned. That can leave one cell's modulus a fifth too high. The moduli are Voigt's averages, an upper bound. Neighbours are counted within 1.32 times the cation's usual distance to its three nearest anions, and their means are over the cations. The mean bond length averages each kind of bond's median. The formation energy is from the elements' crystals and molecules, whose runs had their own cutoff and k-meshes, with no correction. The electrons' responses are plain r²SCAN's. The spectrum is of independent electrons on a finer mesh, with the empty bands raised by HSE06's shift. Tauc's line is fitted where α is 30,000 to 200,000 per cm, and no gap is given where it ends well below the cells' lowest transitions. The index is at 633 nm, from ε∞ in a finite field, with that spectrum's dispersion.", "check_against_measurements": {"summary": "Against measurements on dense films and bulk glasses of oxides and oxynitrides, this method's mean error, and its root-mean-square error in a change, were: density 1% low and 5% (45 cases); Young's modulus 18% low and 21% (29 cases); index 1% high and 3% (34 cases); dielectric constant κ 3% low and 37% (76 cases); Tauc gap 13% low and 23% (31 cases, and 1 with no value). Over amorphous materials of all sorts, they were 1% high and 2% for 50 bond lengths, and 1% high and 13% for 53 coordination numbers. No formation energy or thermal conductivity was compared.", "properties": {"density": {"bar": "met", "least_change_taken_as_resolved": "12%"}, "Young's modulus": {"bar": "missed, with an error in a change of 21% (23% among films), against a bar of 11% and 64% for predicting no change", "least_change_taken_as_resolved": "26%"}, "refractive index": {"bar": "missed, with an error in a change of 4.1% among films, against a bar of 3.5% and 19% for predicting no change", "least_change_taken_as_resolved": "7%"}, "dielectric constant κ": {"bar": "missed, with an error in a change of 37% (45% among films), against a bar of 15% and 90% for predicting no change", "least_change_taken_as_resolved": "57%"}, "Tauc gap": {"bar": "missed, with an error in a change of 23%, against a bar of 9% and 39% for predicting no change", "least_change_taken_as_resolved": "26%"}, "mean bond length": {"bar": "missed, with an error in a change of 2.7% among films, against a bar of 2% and 22% for predicting no change", "least_change_taken_as_resolved": "4%"}, "mean coordination number": {"bar": "missed, with an error in a change of 13% (15% among films), against a bar of 10% and 69% for predicting no change", "least_change_taken_as_resolved": "17%"}}}, "atoms_in_the_cell": {"O": 68, "Si": 4, "Ti": 24, "W": 4}, "density_g_per_cm3": 3.838, "youngs_modulus_gpa": 75.844, "mean_coordination": 4.969, "mean_bond_length_angstrom": 1.861, "formation_energy_ev_per_atom": -3.046, "static_dielectric_constant": 16.119, "refractive_index": 2.119, "tauc_gap_ev": 4.104, "bulk_modulus_gpa": 51.851, "shear_modulus_gpa": 30.187, "electronic_dielectric_constant": 4.245, "hse06_gap_between_levels_at_gamma_ev": 4.028, "failures": [], "structure_from_the_learned_potential": {"cubic_cell_side_angstrom": 10.98, "positions_angstrom": {"O": [[0.861, 9.001, 0.862], [0.004, 5.218, 9.171], [7.026, 3.844, 1.918], [2.809, 3.33, 6.265], [1.658, 1.875, 0.762], [3.701, 0.34, 8.094], [5.149, 3.354, 3.845], [6.99, 7.195, 1.415], [3.143, 9.293, 2.263], [4.029, 5.355, 1.84], [1.734, 0.836, 9.6], [8.366, 2.456, 6.859], [3.394, 5.871, 5.013], [3.165, 9.688, 5.393], [9.007, 9.964, 7.855], [7.539, 8.094, 3.783], [10.507, 2.823, 10.512], [8.835, 8.615, 10.78], [1.784, 7.783, 4.409], [10.269, 4.441, 1.846], [8.673, 4.882, 10.741], [5.305, 10.332, 3.663], [3.602, 7.486, 0.381], [0.136, 7.899, 8.785], [1.532, 6.7, 2.11], [10.456, 7.903, 3.172], [10.589, 0.461, 1.296], [3.857, 2.94, 1.019], [4.436, 5.211, 7.679], [7.018, 6.684, 9.721], [0.797, 2.108, 3.248], [2.798, 9.381, 9.658], [1.369, 5.368, 6.855], [2.64, 4.006, 3.568], [8.72, 5.915, 3.0], [1.294, 10.292, 3.541], [5.534, 9.324, 0.349], [10.496, 10.351, 9.86], [7.061, 1.49, 4.753], [4.914, 7.841, 4.924], [1.305, 10.249, 7.552], [5.414, 2.545, 7.467], [9.029, 2.116, 2.468], [6.069, 5.914, 3.572], [5.92, 1.39, 1.989], [7.002, 9.4, 9.241], [7.381, 4.065, 8.697], [2.412, 6.093, 9.726], [8.459, 3.696, 4.536], [6.736, 0.502, 7.766], [10.585, 6.638, 0.385], [7.307, 7.671, 7.168], [1.361, 4.592, 0.467], [4.445, 1.071, 5.363], [3.229, 3.14, 9.246], [3.408, 1.228, 3.075], [6.031, 1.912, 10.451], [8.653, 1.338, 9.408], [2.605, 7.613, 7.198], [0.354, 5.285, 4.26], [7.831, 9.735, 5.541], [7.695, 10.842, 0.399], [3.979, 0.292, 0.168], [9.761, 1.4, 4.932], [10.407, 8.8, 5.922], [9.432, 10.288, 3.409], [5.56, 9.706, 6.527], [5.891, 4.6, 10.691]], "Si": [[7.25, 5.081, 9.937], [7.306, 6.702, 2.919], [2.379, 10.61, 8.71], [8.437, 2.245, 5.262]], "Ti": [[3.13, 10.513, 3.666], [9.276, 8.929, 4.391], [1.392, 6.403, 8.394], [5.71, 3.204, 0.827], [10.635, 8.273, 10.667], [10.761, 6.031, 2.754], [7.033, 8.094, 10.842], [1.177, 8.675, 2.621], [2.294, 2.574, 2.482], [0.145, 1.048, 10.78], [5.059, 0.594, 6.958], [1.868, 4.766, 5.223], [6.144, 9.168, 4.667], [10.251, 1.037, 3.166], [8.621, 10.551, 9.828], [5.488, 1.583, 3.879], [3.667, 9.225, 0.342], [3.13, 1.837, 10.668], [2.662, 5.964, 0.786], [7.444, 2.252, 8.351], [10.746, 9.32, 7.582], [4.462, 5.017, 3.56], [5.964, 0.351, 0.526], [8.602, 3.864, 2.731]], "W": [[7.237, 9.358, 7.382], [3.133, 7.87, 5.526], [3.934, 3.59, 7.65], [10.569, 4.604, 10.796]]}}, "structure_relaxed_by_dft": {"cubic_cell_side_angstrom": 11.01, "positions_angstrom": {"O": [[0.819, 9.017, 0.868], [0.01, 5.215, 9.177], [7.096, 3.805, 1.925], [2.852, 3.351, 6.299], [1.679, 1.927, 0.791], [3.704, 0.317, 8.134], [5.158, 3.352, 3.772], [7.052, 7.229, 1.399], [3.131, 9.316, 2.263], [3.996, 5.372, 1.857], [1.752, 0.848, 9.671], [8.382, 2.474, 6.869], [3.396, 5.9, 5.022], [3.168, 9.734, 5.4], [9.039, 9.982, 7.893], [7.553, 8.111, 3.783], [10.517, 2.828, 10.574], [8.85, 8.626, 10.748], [1.793, 7.827, 4.393], [10.326, 4.473, 1.842], [8.689, 4.897, 10.754], [5.325, 10.38, 3.672], [3.609, 7.506, 0.398], [0.134, 7.942, 8.79], [1.51, 6.715, 2.089], [10.484, 7.927, 3.185], [10.7, 0.448, 1.351], [3.879, 2.941, 1.054], [4.483, 5.231, 7.728], [7.005, 6.694, 9.742], [0.836, 2.083, 3.302], [2.759, 9.408, 9.712], [1.402, 5.384, 6.878], [2.651, 4.013, 3.613], [8.747, 5.924, 3.007], [1.273, 10.324, 3.543], [5.537, 9.34, 0.338], [10.509, 10.431, 9.941], [7.094, 1.509, 4.746], [4.924, 7.879, 4.896], [1.275, 10.317, 7.601], [5.428, 2.529, 7.5], [9.119, 2.112, 2.488], [6.083, 5.924, 3.528], [5.946, 1.364, 1.995], [6.993, 9.443, 9.25], [7.345, 4.063, 8.737], [2.417, 6.117, 9.727], [8.537, 3.692, 4.538], [6.758, 0.497, 7.737], [10.609, 6.65, 0.345], [7.326, 7.7, 7.178], [1.364, 4.613, 0.431], [4.48, 1.094, 5.389], [3.253, 3.138, 9.298], [3.426, 1.219, 3.096], [6.005, 1.899, 10.494], [8.611, 1.35, 9.427], [2.584, 7.66, 7.196], [0.373, 5.32, 4.275], [7.851, 9.76, 5.551], [7.71, 10.845, 0.394], [3.98, 0.283, 0.206], [9.789, 1.356, 4.966], [10.438, 8.828, 5.911], [9.431, 10.305, 3.398], [5.567, 9.723, 6.535], [5.919, 4.601, 10.781]], "Si": [[7.25, 5.088, 9.976], [7.337, 6.718, 2.908], [2.364, 10.646, 8.758], [8.478, 2.24, 5.272]], "Ti": [[3.114, 10.535, 3.665], [9.285, 8.954, 4.394], [1.378, 6.426, 8.405], [5.739, 3.185, 0.871], [10.65, 8.296, 10.675], [10.798, 6.059, 2.768], [7.043, 8.118, 10.846], [1.163, 8.699, 2.62], [2.315, 2.577, 2.519], [0.171, 1.075, 10.856], [5.058, 0.583, 6.979], [1.879, 4.773, 5.239], [6.161, 9.197, 4.661], [10.316, 1.01, 3.2], [8.649, 10.603, 9.847], [5.512, 1.576, 3.884], [3.67, 9.247, 0.347], [3.162, 1.847, 10.724], [2.653, 5.985, 0.765], [7.432, 2.26, 8.341], [10.767, 9.348, 7.565], [4.467, 5.038, 3.563], [5.981, 0.333, 0.526], [8.67, 3.859, 2.732]], "W": [[7.247, 9.395, 7.399], [3.14, 7.904, 5.522], [3.96, 3.607, 7.697], [10.591, 4.629, 10.817]]}}, "run_times": ["melt and quench on the learned potential PET-MAD-S 1.6 (with VASP's single points, to correct its pressure), 6 runs (99 to 100 atoms): 3,872 to 6,516 s each on 4 vCPUs (AMD EPYC, Intel Xeon).", "r²SCAN+rVV10 relaxation in VASP, 6 runs (99 to 100 atoms): 1,104 to 3,729 s each on 16 vCPUs (AMD EPYC, Intel Xeon).", "r²SCAN response to a field in VASP, 4 runs (100 atoms): 1,326 to 3,107 s each on 16 vCPUs (AMD EPYC, Intel Xeon).", "r²SCAN response to a field in VASP (again, by damped steps, as the Born charges had missed their sum rule), 3 runs (100 atoms): 3,555 to 5,144 s each on 16 vCPUs (AMD EPYC).", "r²SCAN+rVV10 force constants in VASP, 4 runs (100 atoms): 636 to 815 s each on 16 vCPUs (AMD EPYC, Intel Xeon).", "r²SCAN+rVV10 elastic constants in VASP, 6 runs (99 to 100 atoms): 1,139 to 2,116 s each on 16 vCPUs (AMD EPYC, Intel Xeon).", "HSE06 levels in VASP, 4 runs (100 atoms): 197 to 305 s each on 16 vCPUs (AMD EPYC, Intel Xeon).", "r²SCAN optical spectrum in VASP, 4 runs (100 atoms): 639 to 782 s each on 16 vCPUs (AMD EPYC, Intel Xeon)."]}